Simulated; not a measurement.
{"formula": "ErMn2Si2", "space_group": "I4/mmm", "property": "magnetic ground state among collinear orders", "method": {"name": "r²SCAN", "program": "our DFT code", "known_error": "On metals of V to Ni other than oxides and halides in our tests, it told rightly whether a magnet has a net moment or is an antiferromagnet in 82 of 96, made strong magnets' net moments 14% too large on average, and gave moments to 13 of 22 that have no magnetic order. Its competing phases and elements may have used one too. Put on one zero, their energies agreed within 0.13 meV per atom in nine of ten, but about one magnetic run in fifty ended in another state."}, "notes": ["The moments are spins alone, and a site's is that within a sphere whose radius is about 0.4 of its atom's shortest bond.", "Er is calculated as trivalent, with its 4f electrons held in the core, so their moment and levels are left out. Its PAW file is pslibrary's, regenerated with an added f projector that was set by agreement with VASP.", "r²SCAN can give a metal moments that are too large, or that the real one lacks, and can choose the wrong order."], "caution": "Some of these results are doubtful; see the notes after them.", "values": {"magnetic_order_without_4f_moments": "antiferromagnetic", "kind_of_order_is_decided_in_this_method": true, "net_moment_without_4f_moments_μB_per_formula_unit": 0.0, "site_moments_without_4f_moments_μB": {"Mn": [2.35, -2.35], "Si": [0.09, -0.09]}, "list_of_orders": [{"order": "the ground state's order (spins opposed in none of the Mn–Mn pairs at 2.73 Å and all at 5.21 Å)", "energy_meV_per_magnetic_atom": -28}, {"order": "spins opposed in none of the Mn–Mn pairs at 2.73 Å and half at 5.21 Å", "energy_meV_per_magnetic_atom": -12.7}, {"order": "parallel spins", "energy_meV_per_magnetic_atom": 0}, {"order": "spins opposed in half of the Mn–Mn pairs at 2.73 Å and half at 5.21 Å", "energy_meV_per_magnetic_atom": 27}, {"order": "spins opposed in all of the Mn–Mn pairs at 2.73 Å and all at 5.21 Å (2.9 μB on Mn)", "energy_meV_per_magnetic_atom": 94}]}, "structure": {"cell": {"a": 3.855, "c": 10.426}, "sites": [["Er", "2a", 0, 0, 0], ["Mn", "4d", 0, 0.5, 0.25], ["Si", "4e", 0, 0, 0.3832]], "relaxed_in": "r²SCAN", "starting_structure": "a calculated one from the Materials Project"}, "ground_state": {"method": "r²SCAN", "program": "our DFT code", "energy_above_hull_meV_per_atom": 0}, "notes_on_the_results": {"notes": ["By their coarse meshes of k-points, the list's energies can be several meV off.", "Spins are parallel out to 3.85 Å, and opposed in all of the Mn–Mn pairs at 5.21 Å and in none at 5.45 Å. The spins form alternating (001) layers, 5.2 Å apart.", "This is the lowest state found from 16 collinear starts. The list's distances and energies, per Mn, are from rougher runs with fewer k-points, on the structure relaxed from parallel spins. With the full k-points, and relaxed only where that promised a gain, this state lies 31 meV per Mn below parallel spins. Relaxing this order promised next to no gain, so its structure is the one to which the parallel start relaxed. The list leaves out further states, from +39 up."]}}